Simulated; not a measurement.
{"formula": "BaPtSn2", "space_group": "Cmcm", "property": "optical response and colour of a metal", "method": {"name": "r²SCAN", "program": "dft", "known_error": "In our tests on 21 metals, its reflectance near 633 nm missed the measured one by 4 percentage points in the median, but by 19 to 28 in copper, TiN and AuAl₂, and in an earlier test by 38 in VN."}, "notes": ["The spectrum is that of independent particles, without local fields or spin–orbit coupling. The free electrons' damping isn't calculated, but taken as 0.1 eV. The transitions between bands are smeared by 0.1 eV, and their lifetimes, which would smooth peaks and dips, are left out.", "A reflectance is a flat surface's at normal incidence, and the colour is that of its mirror reflection in daylight. They and ε are means over polarisations. The film is free-standing and has that mean ε, and the sunlight is AM1.5G. The sphere is far smaller than the wavelength, and a value for a range is a mean over photon energy.", "The lowest plasmon is taken as the first energy at which ε₁ rises through zero with an ε₂ under 2, or under 5 if that zero is sharp. The strongest peak of energy loss can lie far higher. Over 8 eV ε₁ often grazes zero, so the plasmon can be many eV wide, and another zero could have counted. Its energy hasn't been tested against measurement."], "values": {"unscreened_plasma_energy_of_free_electrons_eV": 4.01, "least_unscreened_plasma_energy_over_polarisations_eV": 2.86, "polarisation_of_plasmon_and_onset": "along c", "lowest_plasmon_eV": 11.5, "interband_onset_eV": null, "reflectance_percent": {"450 nm": 42, "550 nm": 43, "633 nm": 44, "650 nm": 44}, "permittivity_at_633_nm": {"ε1": 3.3, "ε2": 14}, "interband_ε2": {"0.5 eV": 29, "0.75 eV": 28, "1 eV": 18, "1.25 eV": 13, "1.5 eV": 12, "2 eV": 13, "3 eV": 13, "5 eV": 6.5}, "colour_CIELAB": {"L*": 72, "a*": 0, "b*": 1, "C*": 1}, "sunlight_absorbed_by_an_opaque_piece_percent": 50, "daylight_through_a_10_nm_film_percent": 32, "width_of_hyperbolic_range_eV": 0.0, "absorption_of_a_small_sphere_in_water_um2_per_um3": {"400 to 700 nm": 16, "700 to 1350 nm": 8.6}, "mean_interband_ε2_from_800_to_2500_nm": 20}, "structure": {"cell": {"a": 4.422, "b": 12.927, "c": 7.716}, "sites": [["Ba", "4c", 0, 0.055, 0.25], ["Pt", "4c", 0, 0.7837, 0.25], ["Sn", "8f", 0, 0.3354, 0.0511]], "relaxed_in": "r²SCAN", "starting_structure": "a calculated one from the Alexandria database"}, "ground_state": {"method": "r²SCAN", "program": "dft", "energy_above_hull_meV_per_atom": 0, "magnetic_order": "none"}, "notes_on_the_results": {"notes": ["The free electrons' plasma energy is 4.01 eV (4.2 along a, 2.9 along b and 4.8 along c). The plasmon is given for light polarised along c, where the crystal conducts best. That polarisation's ε₁ first rises through zero at 1.47 eV, but with an ε₂ of 10 that is too damped to count as a plasmon. The lowest zero that is sharp, or has little loss, is the plasmon at 11.50 eV.", "For light polarised along c, the ε₂ of the transitions between bands is already over 1 at 0.3 eV, the lowest energy that is looked at, so no onset is given. A clear window, in which it stays under 1 just above the plasmon, is looked for only where the plasmon lies under 5 eV.", "At 633 nm, depending on the polarisation, it reflects 43% along a, 45% along b and 44% along c, a contrast of 2 points.", "The absorption of a small sphere of it in water has no strong, clear peak between 0.5 and 5 eV, but rises to 76 μm² per μm³ by 5 eV. The sphere's plasmon needs ε₁ near −3.5 and a small ε₂.", "From 3.06 eV to 5.19 eV, ε₁ is negative for one polarisation and positive for another, and that is the widest of several such stretches. But to count as hyperbolic it has to be larger in size than ε₂ in both, and no such range is 0.05 eV wide. Within that stretch it comes nearest at 4.68 eV, where ε is −2.6 + 7.5i along a, 2.7 + 6.7i along b and −2.9 + 5.8i along c."]}, "run_times": {"this_property": ["r²SCAN single point with independent-particle optics (8 atoms, 300 k-points, 81 empty bands): 31 min on 4 vCPUs (AMD EPYC)."]}}